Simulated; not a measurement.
{"material": "amorphous Ta₆₈Ge₂₄Te₈ oxide", "family": "optical oxide films and glasses", "design": {"base": "Ta", "second": "Ge", "second_percent": 24, "third": "Te", "third_percent": 8, "fourth": null, "fourth_percent": 0}, "nominal_atomic_percent": {"Ge": 7.19, "O": 70.06, "Ta": 20.36, "Te": 2.4}, "method": "One cell of this glass, which learned potentials quenched from the melt and DFT then relaxed. One cell's values scatter about the glass's. Springs kept the hot anions from pairing. So fast a quench leaves more disorder than a real glass has, and the composition may really crystallise or unmix. VASP then calculated the cells in r²SCAN+rVV10 at one k-point, without spin. A cell counts as relaxed if no force is over 0.15 eV/Å. A learned potential proposes how the ions follow a strain or a field, and directions in which it slides are pinned. That can leave one cell's modulus a fifth too high. The moduli are Voigt's averages, an upper bound. Neighbours are counted within 1.32 times the cation's usual distance to its three nearest anions, and their means are over the cations. The mean bond length averages each kind of bond's median. The formation energy is from the elements' crystals and molecules, whose runs had their own cutoff and k-meshes, with no correction. The electrons' responses are plain r²SCAN's. The spectrum is of independent electrons on a finer mesh, with the empty bands raised by HSE06's shift. Tauc's line is fitted where α is 30,000 to 200,000 per cm, and no gap is given where it ends well below the cells' lowest transitions. The index is at 633 nm, from ε∞ in a finite field, with that spectrum's dispersion.", "check_against_measurements": {"summary": "Against measurements on dense films and bulk glasses of oxides and oxynitrides, this method's mean error, and its root-mean-square error in a change, were: density 1% low and 5% (45 cases); Young's modulus 18% low and 21% (29 cases); index 1% high and 3% (34 cases); dielectric constant κ 3% low and 37% (76 cases); Tauc gap 13% low and 23% (31 cases, and 1 with no value). Over amorphous materials of all sorts, they were 1% high and 2% for 50 bond lengths, and 1% high and 13% for 53 coordination numbers. No formation energy or thermal conductivity was compared.", "properties": {"density": {"bar": "met", "least_change_taken_as_resolved": "12%"}, "Young's modulus": {"bar": "missed, with an error in a change of 21% (23% among films), against a bar of 11% and 64% for predicting no change", "least_change_taken_as_resolved": "26%"}, "refractive index": {"bar": "missed, with an error in a change of 4.1% among films, against a bar of 3.5% and 19% for predicting no change", "least_change_taken_as_resolved": "7%"}, "dielectric constant κ": {"bar": "missed, with an error in a change of 37% (45% among films), against a bar of 15% and 90% for predicting no change", "least_change_taken_as_resolved": "57%"}, "Tauc gap": {"bar": "missed, with an error in a change of 23%, against a bar of 9% and 39% for predicting no change", "least_change_taken_as_resolved": "26%"}, "mean bond length": {"bar": "missed, with an error in a change of 2.7% among films, against a bar of 2% and 22% for predicting no change", "least_change_taken_as_resolved": "4%"}, "mean coordination number": {"bar": "missed, with an error in a change of 13% (15% among films), against a bar of 10% and 69% for predicting no change", "least_change_taken_as_resolved": "17%"}}}, "atoms_in_the_cell": {"Ge": 7, "O": 68, "Ta": 20, "Te": 2}, "density_g_per_cm3": 6.738, "youngs_modulus_gpa": 80.195, "mean_coordination": 5.207, "mean_bond_length_angstrom": 1.918, "formation_energy_ev_per_atom": -2.624, "static_dielectric_constant": 16.987, "refractive_index": 2.041, "tauc_gap_ev": 4.803, "bulk_modulus_gpa": 59.854, "shear_modulus_gpa": 31.407, "electronic_dielectric_constant": 4.006, "hse06_gap_between_levels_at_gamma_ev": 4.676, "failures": [], "structure_from_the_learned_potential": {"cubic_cell_side_angstrom": 11.158, "positions_angstrom": {"Ge": [[0.619, 6.721, 7.204], [6.936, 10.151, 2.157], [4.998, 10.508, 9.41], [10.346, 7.716, 0.364], [0.453, 10.466, 0.562], [2.794, 3.724, 5.758], [6.887, 3.087, 8.343]], "O": [[8.366, 6.447, 6.822], [3.364, 7.751, 3.16], [0.575, 7.1, 10.671], [7.744, 9.0, 1.073], [3.814, 10.794, 6.595], [10.58, 2.132, 4.309], [2.38, 9.979, 4.642], [7.109, 6.132, 10.231], [9.07, 7.731, 10.314], [7.922, 4.485, 8.243], [7.379, 7.971, 8.665], [5.515, 9.257, 2.586], [1.22, 5.929, 1.881], [7.144, 4.291, 5.007], [10.44, 0.058, 10.67], [8.044, 1.759, 4.734], [8.028, 1.854, 11.039], [5.578, 9.221, 10.462], [8.039, 10.428, 3.461], [3.241, 7.321, 5.847], [11.131, 4.42, 3.676], [2.025, 6.852, 8.253], [0.743, 8.27, 6.244], [10.323, 10.492, 5.29], [4.663, 5.606, 9.177], [3.029, 4.265, 4.149], [7.928, 10.353, 9.753], [1.149, 3.07, 6.09], [4.396, 2.249, 1.277], [7.519, 9.953, 6.153], [5.772, 6.997, 0.813], [9.793, 6.589, 1.609], [9.463, 5.024, 10.302], [5.943, 2.901, 6.884], [2.097, 3.179, 2.075], [0.528, 7.7, 3.729], [10.489, 6.218, 8.272], [5.987, 10.318, 7.924], [10.299, 2.385, 9.398], [7.825, 1.641, 8.359], [1.746, 9.524, 11.075], [5.231, 2.86, 3.652], [10.685, 2.989, 1.227], [10.642, 9.167, 1.29], [3.732, 4.893, 0.585], [10.296, 0.536, 2.543], [5.727, 6.358, 6.506], [1.308, 0.633, 1.33], [5.937, 3.39, 9.809], [9.093, 6.251, 4.259], [3.261, 4.799, 6.994], [3.093, 7.317, 10.805], [3.539, 2.151, 5.943], [6.501, 0.554, 1.542], [3.305, 10.362, 9.302], [5.729, 0.549, 5.123], [1.087, 0.299, 6.82], [6.224, 3.916, 0.953], [1.839, 1.266, 3.954], [9.637, 11.01, 7.98], [4.076, 8.157, 8.377], [5.396, 0.89, 10.093], [0.858, 9.31, 8.588], [9.588, 8.629, 7.403], [6.469, 7.213, 4.018], [1.206, 4.426, 10.401], [4.8, 5.474, 2.772], [0.515, 5.634, 5.822]], "Ta": [[10.655, 6.242, 3.231], [11.021, 9.932, 7.101], [6.022, 1.971, 0.366], [7.052, 8.115, 10.722], [8.646, 6.173, 8.755], [2.463, 0.582, 5.629], [1.971, 5.897, 0.234], [10.654, 3.687, 10.657], [5.507, 5.149, 10.831], [5.154, 7.315, 2.68], [8.997, 0.9, 9.778], [3.918, 3.747, 2.468], [2.427, 8.638, 9.508], [4.103, 6.469, 7.507], [8.104, 9.657, 7.929], [9.377, 0.438, 4.13], [7.317, 6.077, 5.345], [0.707, 1.95, 2.541], [6.323, 2.408, 5.088], [2.18, 8.169, 4.604]], "Te": [[10.688, 3.801, 5.443], [5.501, 10.05, 5.994]]}}, "structure_relaxed_by_dft": {"cubic_cell_side_angstrom": 11.047, "positions_angstrom": {"Ge": [[0.705, 6.568, 7.156], [6.838, 10.073, 2.167], [4.947, 10.494, 9.297], [10.225, 7.669, 0.388], [0.476, 10.375, 0.575], [2.879, 3.736, 5.679], [6.824, 3.097, 8.261]], "O": [[8.31, 6.453, 6.655], [3.255, 7.73, 3.088], [0.568, 7.056, 10.572], [7.684, 8.961, 1.077], [3.731, 10.762, 6.547], [10.486, 1.984, 4.531], [2.228, 9.921, 4.671], [7.116, 6.126, 10.176], [9.003, 7.737, 10.174], [7.787, 4.536, 8.087], [7.228, 7.877, 8.541], [5.371, 9.24, 2.547], [1.2, 5.773, 1.83], [6.912, 4.188, 4.996], [10.35, 10.981, 10.488], [7.853, 1.688, 4.786], [8.041, 1.877, 10.938], [5.461, 9.174, 10.354], [7.932, 10.24, 3.485], [3.168, 7.241, 5.777], [0.064, 4.145, 3.717], [2.07, 6.748, 8.247], [0.69, 8.109, 6.201], [10.201, 10.262, 5.237], [4.72, 5.646, 9.087], [2.989, 4.31, 4.075], [7.779, 10.233, 9.646], [1.321, 2.884, 6.08], [4.312, 2.227, 1.157], [7.36, 9.679, 6.03], [5.712, 6.994, 0.798], [9.674, 6.477, 1.574], [9.35, 5.001, 10.144], [5.793, 2.791, 6.899], [2.045, 3.165, 2.025], [0.452, 7.485, 3.715], [10.428, 6.022, 8.137], [5.915, 10.305, 7.793], [10.273, 2.312, 9.285], [7.808, 1.681, 8.246], [1.822, 9.455, 0.01], [5.149, 2.794, 3.525], [10.516, 3.108, 1.268], [10.569, 9.087, 1.353], [3.7, 4.842, 0.539], [10.045, 0.675, 2.552], [5.683, 6.353, 6.375], [1.183, 0.73, 1.325], [5.942, 3.426, 9.765], [9.034, 5.902, 4.168], [3.331, 4.729, 6.984], [3.115, 7.25, 10.695], [3.699, 2.16, 5.706], [6.491, 0.62, 1.585], [3.246, 10.383, 9.213], [5.616, 0.4, 4.948], [1.029, 0.305, 6.828], [6.196, 3.922, 1.027], [1.829, 1.292, 3.887], [9.481, 10.907, 7.82], [4.052, 8.192, 8.224], [5.439, 0.965, 9.953], [0.872, 9.196, 8.538], [9.504, 8.476, 7.501], [6.474, 7.184, 3.905], [1.192, 4.367, 10.217], [4.731, 5.458, 2.726], [0.738, 5.418, 5.806]], "Ta": [[10.607, 5.982, 3.125], [10.915, 9.79, 7.028], [6.011, 2.013, 0.39], [6.986, 8.113, 10.591], [8.579, 6.202, 8.594], [2.377, 0.673, 5.598], [1.955, 5.826, 0.161], [10.519, 3.659, 10.531], [5.517, 5.166, 10.756], [5.068, 7.292, 2.643], [8.931, 0.877, 9.654], [3.858, 3.716, 2.378], [2.454, 8.612, 9.439], [4.12, 6.452, 7.427], [7.982, 9.557, 7.807], [9.202, 0.406, 4.176], [7.265, 5.972, 5.2], [0.596, 2.021, 2.583], [6.076, 2.311, 5.072], [2.091, 8.093, 4.552]], "Te": [[10.696, 3.656, 5.54], [5.338, 9.877, 5.926]]}}, "run_times": ["melt and quench on the learned potential PET-MAD-S 1.6 (with VASP's single points, to correct its pressure), 6 runs (97 to 100 atoms): 7,537 to 9,080 s each on 4 vCPUs (AMD EPYC).", "r²SCAN+rVV10 relaxation in VASP, 6 runs (97 to 100 atoms): 1,041 to 3,980 s each on 16 vCPUs (AMD EPYC, Intel Xeon).", "r²SCAN response to a field in VASP, 4 runs (97 to 100 atoms): 2,014 to 2,919 s each on 16 vCPUs (AMD EPYC).", "r²SCAN+rVV10 force constants in VASP, 4 runs (97 to 100 atoms): 926 to 1,309 s each on 16 vCPUs (AMD EPYC, Intel Xeon).", "r²SCAN+rVV10 elastic constants in VASP, 6 runs (97 to 100 atoms): 1,563 to 3,265 s each on 16 vCPUs (AMD EPYC).", "HSE06 levels in VASP, 4 runs (97 to 100 atoms): 241 to 423 s each on 16 vCPUs (AMD EPYC, Intel Xeon).", "r²SCAN optical spectrum in VASP, 4 runs (97 to 100 atoms): 820 to 1,575 s each on 16 vCPUs (AMD EPYC, Intel Xeon).", "r²SCAN response to a field in VASP (again, by damped steps, as the Born charges had missed their sum rule) (100 atoms): 5,409 s on 16 vCPUs (AMD EPYC)."]}